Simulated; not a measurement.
{"formula": "BaSO4", "space_group": "Pnma", "property": "relaxed structure and ground state", "method": {"name": "revPBE+D3", "program": "dft", "in_general": "The crystal is relaxed with density functional theory in a plane-wave PAW code, using revPBE+D3, with spin. That is revPBE, a GGA functional, with the D3(BJ) correction for dispersion forces. DFT starts from a learned potential's guess (PET-MAD or PET-OMat) where that lies near the starting structure, and from the starting structure too where the guess goes far. A few collinear magnetic orders are tried wherever a moment survives, and the relaxation keeps the starting symmetry unless such an order lowers it. All this is at 0 K, for perfectly ordered crystals, without zero-point energy, spin–orbit coupling or a Hubbard U."}, "values": {"volume_Å3_per_atom": 14.8, "density_g_per_cm3": 4.36, "formation_energy_eV_per_atom": -2.26, "band_gap_eV": 6.3, "least_direct_gap_eV": 6.35, "magnetic_order": "none"}, "structure": {"cell": {"a": 8.921, "b": 5.52, "c": 7.212}, "sites": [["Ba", "4c", 0.1844, 0.25, 0.158], ["S", "4c", 0.0631, 0.25, 0.6887], ["O", "4c", 0.1867, 0.25, 0.5487], ["O", "4c", 0.4123, 0.25, 0.8974], ["O", "8d", 0.08, 0.0292, 0.8107]], "relaxed_in": "revPBE+D3", "starting_structure": "a measured one from the Crystallography Open Database", "before_relaxation": {"space_group": "Pnma", "cell": {"a": 8.881, "b": 5.454, "c": 7.157}, "sites": [["Ba", "4c", 0.1845, 0.25, 0.1584], ["S", "4c", 0.0625, 0.25, 0.691], ["O", "4c", 0.1824, 0.25, 0.5501], ["O", "4c", 0.412, 0.25, 0.8927], ["O", "8d", 0.0806, 0.0301, 0.8111]]}}, "measured": ["Measured at 293 K: a = 8.881 Å, b = 5.454 Å and c = 7.157 Å (Paulsen et al., Zeitschrift für Kristallographie - New Crystal Structures, 2023; COD 8107510). The relaxed volume is 2.5% larger. In the measured cell, the relaxed fractional coordinates put every atom within 0.04 Å of its measured place."], "notes_on_the_results": {"notes": ["Relaxed BaSO₄: space group Pnma, 24 atoms in the primitive cell, 14.80 Å³ per atom, 4.36 g/cm³", "Neighbours: Ba has 12 O at 2.77 to 3.37 Å [1 more O at 4.02 Å]. S has 4 O (1 at 1.48, 1 at 1.50 and 2 at 1.51 Å). O1 has 1 S at 1.50 Å and 3 Ba (1 at 2.82 and 2 at 3.09 Å). O2 has 1 S at 1.48 Å and 3 Ba (1 at 2.77 and 2 at 3.37 Å). O3 has 1 S at 1.51 Å and 3 Ba (2 at 2.83 and 1 at 2.94 Å). The shortest Ba–S distance is 3.55 Å.", "Formation energy: −2.260 eV per atom, from bcc Ba (space group Im-3m), orthorhombic S₈ (space group Fddd) and O₂ molecules.", "Magnetism: no moments survive from a start with parallel spins.", "Band gap (revPBE+D3): 6.30 eV, indirect, from a point near k = (0, 0, 0.33) to Γ. At their nearest, the two edges' k-points lie 0.29 Å⁻¹ apart. The least direct gap is 6.35 eV, at Γ. Here k is in the reciprocal axes of the conventional cell."]}, "run_times": {"this_calculation": ["The learned potential PET-MAD, first guess at the structure, which DFT may not use (24 atoms): 11 s on 4 vCPUs (Intel Xeon).", "revPBE+D3 single point, 2 runs (24 atoms): 11 s (120 k-points) and 22 s (36 k-points, spin-polarised) on 4 vCPUs (AMD EPYC).", "revPBE+D3 relaxation (24 atoms, 36 k-points, 7 steps): 53 s on 4 vCPUs (AMD EPYC).", "revPBE+D3 single point with band energies (24 atoms, 36 k-points, bands at 56 k-points): 7 s on 16 vCPUs (AMD EPYC).", "revPBE+D3 single point with band energies, 2 runs (24 atoms, 36 k-points): 8 s (bands at 12 k-points) and 9 s (bands at 13 k-points) on 4 vCPUs (AMD EPYC).", "s-dftd3, D3 dispersion energies at several volumes (24 atoms): 1 s on 4 vCPUs (Intel Xeon).", "Together these used 9.5 vCPU-minutes."]}}